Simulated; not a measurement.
{"step": "MoBr* + H* → Mo* + HBr*", "face": "tetragonal MoSi₂(110)", "about": "Part of a network of reactions for the thermal atomic layer deposition of MoSi2 on itself. The slab was cut from the crystal at rev-vdW-DF2's lattice (a = 3.215, c = 7.867 Å), and is 6.8 Å thick, with its lowest 50% of atoms held and Mo and Si outermost. In rev-vdW-DF2 its surface energy is 8% above that of the lowest face that was tried, (112), at chemical potentials midway between those of the film's equilibria with its two neighbouring solids. In rev-vdW-DF2's tests of this slab with Cl, CO and an adatom, a finer k-mesh than the energies' moved an energy of adsorption by up to 0.005 eV (0.2%), a wider cell (where the site was the same) by 0.007 eV (0.3%), and more held layers by 0.04 eV (2.1%), where the percentages are of those energies' mean size. The film is taken to be this form of the crystal, though it may grow in another, or be amorphous.", "method": "Plane-wave PAW DFT in our DFT code. rev-vdW-DF2 made the structures and vibrations, from starts that learned potentials proposed, and r²SCAN+rVV10, optB88-vdW and RPBE are single points on those structures. optB88-vdW is close kin to rev-vdW-DF2, so their agreement shows little, and RPBE has no dispersion, so it binds large fragments too weakly. A star marks what is adsorbed. Each fragment is alone in its cell on a clean face, where a film that grows is crowded and rough. Energies are electronic, with no zero-point energy unless they say so. The slab is Mo28Si56, with its lowest 42 atoms held, in a cell of 1.25 nm² by 22.5 Å, with a dipole correction. Its k-mesh is 2×2 shifted for structures and 3×3 for energies, which are extrapolated from a Gaussian smearing of 0.2 eV. Each energy had a search for lower electronic states. rev-vdW-DF2's also tested for a magnet, and the other methods have spin only where it found one. Wavenumbers are with the slab held still, so by the reduced mass the stretch of a bond to one of its atoms is too low, by up to about half where that atom is much the lighter. Reactants and products are each at their lowest found, and apart, from runs that aren't among those timed here. Atoms count as bonded within 1.22 times the sum of their covalent radii plus 0.1 Å, and hollows of different stacking aren't told apart.", "search": "The learned potential PET-MAD began 18 scans and 40 guesses with the bonds half made, and refined the lowest, which it also tried at 24 other places. Another learned potential climbed from 32 copies of the lowest tops. DFT tried 2 of the lowest paths, and a lower one may exist. Moves between sites and conformers are taken to be faster than the step. One calculator jumped between all these structures, which is the likely cause of any warning on its trajectory's energy.", "known_errors": ["Against 15 barriers of small molecules on Ru, Rh, Ir and NiAl, derived from measurements (three are those of functionals that match molecular beams, one of them RPBE), the mean absolute error was 0.41 eV (46% of the mean size) in rev-vdW-DF2, 0.50 (55%) in r²SCAN+rVV10, 0.35 (39%) in optB88-vdW and 0.16 (18%) in RPBE. On average rev-vdW-DF2 put the 7 from the gas 0.56 eV (77%) too low, the 5 splittings on the surface 0.29 eV (31%) too low and the 3 recombinations 0.28 eV (22%) too high. In rev-vdW-DF2, 29 differences between them of over 0.2 eV (0.87 on average) were 58% off, and 86% had the right sign. So rev-vdW-DF2 missed our pass mark (0.2 eV and 25%, with differences under 50% off and 85% right in sign). RPBE met it. Trends between faces are barely tested. No measured case had a halogen, a precursor or a large ligand, or was on Mo or a silicide.", "In all 26 whole reactions that were checked against tabulated enthalpies (of metal halides, carbonyls and RuO₄), all four methods put the way from the gaseous precursor to the film too far uphill, by a mean 1.6 to 1.9 eV a molecule (47% to 57% of the mean size). Their spread doesn't show this error, and how it's shared among the steps is unknown.", "A random 162 steps were searched again on PET-MAD alone, about three times as hard and from another seed. In rev-vdW-DF2 its top was over 0.1 eV lower (about 14% of a typical barrier) in 24, and that much higher in 11. Only 10 of the lower ones were converged saddles that lead to the products, and those were at most 0.5 eV lower.", "As a test of the program alone, VASP made r²SCAN+rVV10 single points on the same structures for 1099 steps of smaller fragments without spin. Its barriers differed from our DFT code's by a mean 0.004 eV (0.6% of their mean size), and by at most 0.03."], "outcome": "The top is a saddle that was converged on DFT's forces, with a negative curvature along its mode. DFT relaxations from its two sides gave the structures before and after it. Those could stop at 0.05 eV/Å, so either may be a shelf and no true minimum.", "top_above_the_reactants_eV": {"rev-vdW-DF2": 2.06, "r²SCAN+rVV10": 2.24, "optB88-vdW": 2.14, "RPBE": 2.26, "range": "0.20 eV, 9% of their mean size (0.18 eV without RPBE)"}, "reaction_energy_eV": {"rev-vdW-DF2": 1.86, "r²SCAN+rVV10": 2.02, "optB88-vdW": 1.93, "RPBE": 2.02, "range": "0.16 eV, 8% of their mean size (0.16 eV without RPBE)", "signs": "agree"}, "rates": {"about": "By transition-state theory, at kT/h over the highest in free energy of the top and the two sides, with no tunnelling, diffusion or count of equivalent paths. Where two fragments meet, a constant is per site, and is to be multiplied by both coverages. The adsorbate's atoms vibrate harmonically on a rigid slab, with imaginary modes and those under 50 cm⁻¹ raised to that, which understates the entropy of what is loosely bound.", "°C": [200, 300, 400], "forward": {"rev-vdW-DF2_zero_point_change_to_the_top_eV": -0.06, "rev-vdW-DF2_prefactor_over_the_top_at_300_°C_per_s": "4.8e+12", "log10_rate_constant_per_s": {"rev-vdW-DF2": [-8.7, -4.9, -2.3], "r²SCAN+rVV10": [-10.6, -6.5, -3.6], "optB88-vdW": [-9.5, -5.6, -2.9], "RPBE": [-10.8, -6.7, -3.8], "range": [2.1, 1.8, 1.5], "range_without_RPBE": [1.9, 1.6, 1.3]}}, "backward": {"rev-vdW-DF2_zero_point_change_to_the_top_eV": -0.09, "rev-vdW-DF2_prefactor_over_the_top_at_300_°C_per_s": "2.4e+12", "log10_rate_constant_per_s": {"rev-vdW-DF2": [11.2, 11.4, 11.6], "r²SCAN+rVV10": [10.9, 11.2, 11.4], "optB88-vdW": [11.1, 11.3, 11.5], "RPBE": [10.7, 11.0, 11.3], "range": [0.5, 0.4, 0.3], "range_without_RPBE": [0.3, 0.2, 0.2]}}}, "in_rev-vdW-DF2": {"apart": {"MoBr*": "Mo to 1 Mo and 2 Si", "H*": "H to 1 Mo", "Mo*": "Mo to 2 Mo and 2 Si", "HBr*": "Br to 1 Mo"}, "along_the_path": {"before": {"eV_against_the_top_on_the_structures_mesh": -1.84, "parting_Mo1–Br2_Å": 2.67, "forming_Br2–H3_Å": 5.18, "bonded": "Mo to 2 Mo and 3 Si; Br to 1 Mo; H to 1 Mo"}, "top": {"eV_against_the_top_on_the_structures_mesh": 0.0, "parting_Mo1–Br2_Å": 4.62, "forming_Br2–H3_Å": 1.6, "bonded": "Mo to 2 Mo and 2 Si; Br to 1 Mo"}, "after": {"eV_against_the_top_on_the_structures_mesh": -0.08, "parting_Mo1–Br2_Å": 4.24, "forming_Br2–H3_Å": 1.46, "bonded": "Mo to 2 Mo and 2 Si; Br to 1 Mo"}}, "at_the_top": {"bonds_to_the_slab_Å": {"Mo1–Si(s)": [2.33, 2.34], "Mo1–Mo(s)": [2.4, 3.32], "Br2–Mo(s)": [2.78]}, "own_bonds_Å": {"Br2–H3": 1.6}, "bader_charge_e": -0.31, "bader_charges_e": {"Mo1": -0.11, "Br2": -0.27, "H3": 0.07}, "work_function_eV": {"clean": 4.45, "with_it": 4.17}, "d_band_centre_of_the_bonded_atoms_when_clean_eV": -0.11, "largest_move_of_a_slab_atom_Å": 0.28, "wavenumbers_cm-1": "348i 44 73 118 158 167 237 357 1010", "structure_Å": "Mo1 0.00 0.00 1.68; Br2 -1.44 4.29 2.59; H3 -2.85 4.81 2.02; Si(s) 0.18 1.62 0.02; Si(s) 1.16 -1.34 0.15; Mo(s) -1.52 -0.63 -0.06; Mo(s) 2.69 0.86 -0.07; Mo(s) -0.74 3.92 -0.07"}}, "run_times": ["a search for a fragment's poses with the learned potential PET-MAD (86 atoms): 188 s on 16 vCPUs (Intel Xeon).", "a search for a step's saddles with the learned potential PET-MAD (87 atoms): 2,410 s on 16 vCPUs (AMD EPYC).", "rev-vdW-DF2 search for a saddle and its ends in our DFT code, with the learned potential PET-MAD choosing the steps (87 atoms): 1,506 s on 16 vCPUs (AMD EPYC).", "rev-vdW-DF2 relaxation of a slab in our DFT code (84 atoms): 23 s on 16 vCPUs (AMD EPYC).", "rev-vdW-DF2 single point on a slab in our DFT code, with a search for lower electronic states, 3 runs (84 to 87 atoms): 35 to 458 s each on 16 vCPUs (AMD EPYC, Intel Xeon).", "r²SCAN+rVV10 single point on a slab in our DFT code, with a search for lower electronic states, 2 runs (84 to 87 atoms): 148 to 251 s each on 16 vCPUs (AMD EPYC, Intel Xeon).", "optB88-vdW single point on a slab in our DFT code, with a search for lower electronic states, 2 runs (84 to 87 atoms): 48 to 63 s each on 16 vCPUs (AMD EPYC, Intel Xeon).", "RPBE single point on a slab in our DFT code, with a search for lower electronic states, 2 runs (84 to 87 atoms): 101 to 113 s each on 16 vCPUs (Intel Xeon).", "searches for saddles and their ends with a learned potential, and not DFT (87 atoms): 16 s on one shared H100.", "rev-vdW-DF2 force constants of an adsorbate by finite differences in our DFT code (87 atoms): 311 s on 16 vCPUs (AMD EPYC)."]}